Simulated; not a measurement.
{"formula": "Ag2InBS4", "space_group": "I-4", "property": "point defect", "of": {"defect": "S vacancy"}, "method": {"name": "DD-RSH-CAM supercell at one k-point, with the atoms held where r²SCAN left them after a search in PBEsol, and corrected for its size", "program": "VASP 6.6.1, with our DFT code for the band gap and the permittivities, and pydefect 0.10.1 for the correction", "known_error": "Seven anion vacancies' levels were 0.2 eV from measured ones on average."}, "notes": ["Charges from +2 to 0 were calculated, in a supercell of 48 atoms whose images lie 10.3 Å apart. There, at one mean-value k-point, away from Γ, VASP relaxed five defect structures with PBEsol, and then, with r²SCAN, the best at each charge that the defect held. A relaxation stops, often at its first step in the second functional, once it is predicted to gain under 4 meV more in the first or 8 meV in the second, and that gain is counted. One that runs out of steps may have up to 50 meV left. The size correction (after Kumagai and Oba) uses a static permittivity of 9.6 to 10.1 by axis.", "The remaining notes are on the crystal's structure and ground state.", "r²SCAN puts Cu's and Ag's filled d levels too high, so such a compound's gap is typically 0.6 to 1.1 eV too narrow, and can close."], "caution": "Some of these results are doubtful; see the notes after them.", "structure": {"cell": {"a": 5.657, "c": 10.108}, "sites": [["Ag", "2a", 0, 0, 0], ["Ag", "2c", 0, 0.5, 0.25], ["In", "2b", 0, 0, 0.5], ["B", "2d", 0, 0.5, 0.75], ["S", "8g", 0.1993, 0.2954, 0.6437]], "relaxed_in": "r²SCAN", "starting_structure": "a calculated one, made by putting other elements into a structure from the Materials Project or the Crystallography Open Database and relaxing it with the learned potential PET-OMat"}, "values": {"host_band_gap_eV": 2.52, "stable_charges": null, "transition_levels": [{"charges": "+2/0", "above_valence_band_eV": 0.8, "below_conduction_band_eV": 1.72}]}, "ground_state": {"method": "r²SCAN", "program": "our DFT code", "energy_above_hull_meV_per_atom": 23, "magnetic_order": "none"}, "notes_on_the_results": {"notes": ["VASP then ran DD-RSH-CAM on three of the defect's structures and on the perfect cell, with the atoms held. Those are the states that were stable in r²SCAN or might become so, and the hybrid hasn't tested any other charge. The valence-band top is the perfect cell's highest level, moved by r²SCAN's step from its k-point to the true top, and the gap of 2.5 eV is DD-RSH-CAM's by our DFT code. DD-RSH-CAM's share of exact exchange falls from 100% at short range to 15% at long range, which is the inverse of the crystal's electronic permittivity, and is half way between at 0.4 Å.", "The study in r²SCAN has these doubts. A separate search, for the crystal's doping limits, found this defect lower, with a formation energy at the valence-band top of 5.25 eV at a charge of −2. So which charges are stable isn't settled, nor is any level or energy that this undercuts. The hybrid ran only on its structures, so a level beside a charge of −2 isn't settled here either.", "As the Fermi level rises through the gap, the defect's charge seems to go from +2 to 0. (+2/0) lies 0.80 eV above the valence-band top and 1.72 eV below the conduction-band bottom. It takes more than one electron at once (negative U), and there the charge +1 lies 1.00 eV higher. No negative state was found to be stable in the gap.", "Counting from the valence-band top, the study from r²SCAN's energies, in HSE06's gap of 2.1 eV, has (+2/0) at 0.44 eV. That puts (+2/0) 1.71 eV below HSE06's conduction-band bottom.", "At a charge of +2, its nearest B (at first 1.94 Å away) moves about 0.55 Å outwards. At a charge of 0, its nearest B (at first 1.94 Å away) moves about 0.65 Å outwards.", "No run was made at a negative charge, since the search stops where PBEsol shows no level of the defect's own for more electrons, so such a state isn't ruled out. Not every starting structure settled in the search for a distortion that traps an electron at a charge of +2, so a lower state at a charge of +1 may have been missed."]}, "run_times": {"this_property": ["Our DFT code, r²SCAN DFPT permittivity and Born charges with their ground state (8 atoms, 5×5×5 k-mesh, further k-points of its own for the field's response): 2.7 min on 4 vCPUs (AMD EPYC 7R43).", "Our DFT code, RPA@r²SCAN dielectric matrix at one q-point with its ground state (8 atoms, 4 k-points, 675 empty bands, 150 eV screening cutoff): 13 s on 16 vCPUs (AMD EPYC).", "Our DFT code, DD-RSH-CAM single point (8 atoms, 5×5×5 k-mesh): 44 s on 16 vCPUs (AMD EPYC).", "Our DFT code, DD-RSH-CAM's screened stand-in single point with band energies (8 atoms, 5×5×5 k-mesh, bands at 2 k-points): 75 s on 16 vCPUs (AMD EPYC).", "Our DFT code, r²SCAN single point (8 atoms, 4×4×4 k-mesh): 4 s on 4 vCPUs (AMD EPYC 9R45).", "Our DFT code, HSE06 single point with band energies (8 atoms, 5×5×5 k-mesh, bands at 2 k-points): 61 s on 16 vCPUs (AMD EPYC).", "Our DFT code, r²SCAN single point with band energies (8 atoms, 5×5×5 k-mesh, bands at 4 k-points): 8 s on 4 vCPUs (AMD EPYC).", "Our DFT code, r²SCAN DFPT Γ-point phonons, permittivity and Born charges with their ground state (8 atoms, 5×5×5 k-mesh, further k-points of its own for the field's response): 37 s on 16 vCPUs (AMD EPYC).", "pydefect, finite-size charge corrections, 11 runs: 2 to 4 s each on 4 vCPUs, summing to 30 s.", "Its runs, timed or not, include those on the perfect crystal, and the semilocal search for the defect's structures."]}}